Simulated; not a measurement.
{"formula": "Y2AuIn3", "space_group": "Pmm2", "property": "relaxed structure and formation energy", "method": {"name": "r²SCAN", "program": "our DFT code", "known_error": "On alloys and other crystals with few anions or none in our tests, it missed measured formation enthalpies by 0.05 eV per atom and volumes by 1.5% on average. Its competing phases and elements may have used any of our builds. Put on one zero, their energies agreed within 0.13 meV per atom in nine of ten, but about one magnetic run in fifty ended in another state."}, "notes": ["A learned potential took the relaxation's first steps, and DFT finished it. No distortion of lower symmetry was looked for, except any that an order of spins or orbitals brings, so the crystal may be unstable against one.", "The values with spin–orbit coupling rest on a further run, with no atom moved and the spins started along c. All the others leave it out. In our tests on six compounds, our DFT code and VASP differed by 0.01 eV per atom on average in the coupling's effect on the formation energy.", "The hull is built from a list of measured and predicted phases of these elements, in the same method. Most of those were relaxed by a learned potential and then loosely by DFT, which in a few left the potential's cell as it was.", "In our tests the cohesive energies of 22 transition metals missed by 0.4 eV per atom on average, and a compound carries its elements' errors in proportion.", "The states at the Fermi level are averaged over about 0.1 eV.", "A label such as Y1 counts that element's sites, in the structure's order.", "The formation energy is relative to hcp Y (ferromagnetic in r²SCAN, unlike the real metal; the moments lower that metal by about 40 meV per Y atom), fcc Au and tetragonal In.", "Our list of phases has no other structure of this formula, so none was compared."], "caution": "Some of these results are doubtful; see the notes after them.", "structure": {"cell": {"a": 3.607, "b": 4.829, "c": 8.337}, "sites": [["Y", "1a", 0, 0, 0], ["Y", "1b", 0, 0.5, 0.4806], ["Au", "1c", 0.5, 0, 0.3192], ["In", "1c", 0.5, 0, 0.6472], ["In", "1d", 0.5, 0.5, 0.1622], ["In", "1d", 0.5, 0.5, 0.8229]], "relaxed_in": "r²SCAN", "before_relaxation": {"source": "a calculated one from the Alexandria database", "space_group": "Pmm2", "cell": {"a": 3.591, "b": 4.859, "c": 8.451}, "sites": [["Y", "1a", 0, 0, 0], ["Y", "1b", 0, 0.5, 0.4788], ["Au", "1c", 0.5, 0, 0.3194], ["In", "1c", 0.5, 0, 0.6465], ["In", "1d", 0.5, 0.5, 0.1611], ["In", "1d", 0.5, 0.5, 0.8231]]}}, "values": {"formation_energy_eV_per_atom": -0.668, "energy_above_hull_meV_per_atom": 61, "cohesive_energy_eV_per_atom": 3.81, "band_gap_eV": 0.0, "states_at_fermi_level_per_eV_per_atom": 0.52, "unenhanced_sommerfeld_coefficient_mJ_per_K2_per_mol_of_atoms": 1.22, "density_g_per_cm3": 8.22, "volume_Å3_per_atom": 24.2, "magnetic_order": "ferromagnetic", "kind_of_order_is_decided_in_this_method": false, "net_moment_μB_per_formula_unit": 0.33, "formation_energy_with_spin_orbit_eV_per_atom": -0.679, "band_gap_with_spin_orbit_eV": 0.0, "states_at_fermi_level_with_spin_orbit_per_eV_per_atom": 0.51, "dimensions_of_bonding": 3, "is_polar": true, "nearest_neighbours_Å": {"Au–In": 2.73, "In–In": 2.82, "Y–In": 3.21, "Y–Au": 3.22}, "neighbours": {"Y1": "2 Au at 3.22 Å, 10 In (4 at 3.30, 4 at 3.36 and 2 at 3.45 Å) and 2 Y at 3.61 Å", "Y2": "8 In (2 at 3.21, 4 at 3.32 and 2 at 3.38 Å), 4 Au at 3.30 Å and 2 Y at 3.61 Å", "Au": "3 In (1 at 2.73 and 2 at 2.75 Å) and 6 Y (2 at 3.22 and 4 at 3.30 Å)", "In1": "1 Au at 2.73 Å, 2 In at 2.82 Å and 6 Y (4 at 3.32 and 2 at 3.45 Å)", "In2": "2 Au at 2.75 Å, 1 In at 2.83 Å and 6 Y (2 at 3.21 and 4 at 3.30 Å)", "In3": "5 In (2 at 2.82, 1 at 2.83 and 2 at 3.61 Å) and 6 Y (4 at 3.36 and 2 at 3.38 Å)"}, "shortest_distances_of_other_pairs_Å": {"Au–Au": 3.61}, "lowest_mixture_of_other_formulas": [{"formula": "YAuIn", "space_group": "P-62m", "share_of_atoms": 0.5, "formation_energy_eV_per_atom": -0.868, "structure_is_from": "the Materials Project"}, {"formula": "Y3In5", "space_group": "Pnma", "share_of_atoms": 0.333, "formation_energy_eV_per_atom": -0.621, "structure_is_from": "the Materials Project"}, {"formula": "YIn3", "space_group": "Pm-3m", "share_of_atoms": 0.167, "formation_energy_eV_per_atom": -0.528, "structure_is_from": "the Materials Project"}], "energy_above_that_mixture_meV_per_atom": 61}, "notes_on_the_results": {"notes": ["The magnetic order is undecided, since a rougher run with opposed spins, which are slight within the atomic spheres, ended near or below parallel spins and wasn't followed up. DFT often gives a metal weak moments that the real one lacks, so this one's may not be real."]}, "run_times": {"relaxation_and_ground_state": ["The learned potential PET-MAD, first guess at the structure, which DFT may not use (6 atoms): 6 s on 4 vCPUs (AMD EPYC).", "Our DFT code, r²SCAN single point, 12 runs: from 12 s (6 atoms, 210 k-points, light settings) to 2.1 min (12 atoms, 120 k-points, spin-polarised, light settings) on 4 vCPUs, summing to 7.3 min.", "Our DFT code, r²SCAN single point, 2 runs (12 atoms, spin-polarised, light settings): 20 s (120 k-points) and 24 s (128 k-points) on 16 vCPUs (AMD EPYC).", "Our DFT code, r²SCAN relaxation, 3 runs (6 atoms): from 12 s (600 k-points, 4 steps) to 29 s (600 k-points, spin-polarised, 4 steps) on 16 vCPUs (AMD EPYC), summing to 59 s.", "Our DFT code, r²SCAN single point with band energies (6 atoms, 600 k-points, bands at 258 k-points, spin-polarised): 34 s on 16 vCPUs (AMD EPYC).", "Our DFT code, r²SCAN single point with density of states (6 atoms, 128 k-points, 1,024-point k-mesh for the density of states, spin-polarised): 18 s on 16 vCPUs (AMD EPYC).", "Our DFT code, r²SCAN+SOC single point with density of states (6 atoms, 128 k-points, 1,024-point k-mesh for the density of states): 37 s on 16 vCPUs (AMD EPYC).", "Together these used 81 vCPU-minutes."]}}